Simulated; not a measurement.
{"formula": "Zr4Fe3Al16", "space_group": "P4/mmm", "property": "altermagnetism and spin splitting", "method": {"name": "r²SCAN", "program": "dft", "known_error": "Its classing of a given order agreed with a second analysis for all 137 antiferromagnets in our tests, so it is as sure as the calculated order and structure."}, "notes": ["In the calculated order, spins are opposed in all of the Fe2–Fe2 pairs at 4.14 Å and in none of the Fe1–Fe1 pairs at 5.86 Å. An element's sites are numbered as they come in the structure. The real crystal's pattern can be another.", "The remaining notes are on the crystal's structure and ground state.", "r²SCAN puts the magnetic metals Cr, Fe and Co too low in energy beside many of their compounds, so one that has been made can seem unstable, most of all where that element is among its competing phases.", "r²SCAN can give a metal moments that are too large, or that the real one lacks, and can choose the wrong order."], "caution": "The crystal's structure or ground state is in some doubt; see the notes after the results.", "values": {"is_altermagnet": false, "largest_spin_moment_within_a_sphere_μB": 1.05}, "structure": {"cell": {"a": 5.859, "c": 10.886}, "sites": [["Zr", "4i", 0, 0.5, 0.1919], ["Fe", "1a", 0, 0, 0], ["Fe", "2e", 0, 0.5, 0.5], ["Al", "2g", 0, 0, 0.2124], ["Al", "2h", 0.5, 0.5, 0.1927], ["Al", "4j", 0.2765, 0.2765, 0], ["Al", "8r", 0.252, 0.252, 0.3821]], "relaxed_in": "r²SCAN", "starting_structure": "a calculated one from the Alexandria database"}, "ground_state": {"method": "r²SCAN", "program": "dft", "energy_above_hull_meV_per_atom": 79, "magnetic_order": "antiferromagnetic", "kind_of_order_is_decided_in_this_method": false}, "notes_on_the_results": {"notes": ["It isn't an altermagnet, since a translation takes one spin's atoms to the other's, which makes the two spins' bands the same at every k-point. None of the orders that were searched is one.", "The remaining notes are on the crystal's structure and ground state.", "The magnetic order is undecided, since the lowest states are too close to rank with confidence."]}}